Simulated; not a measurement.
{"formula": "Ba6AuI3Br2", "space_group": "C2/m", "property": "Bader charges", "method": {"name": "r²SCAN+rVV10, with Bader's analysis of the density", "program": "our DFT code", "known_error": "In our tests on over 100 crystals, our DFT code's and VASP's mean charges of an element differed by 0.01 e in the median, and by about 0.3 e at most, in perchlorates, where our DFT code's match a calculation with all the electrons."}, "notes": ["A Bader charge is not an oxidation state: in a salt it's usually smaller, and in an alloy it also counts how the atoms share the space.", "Our own script averages the atoms' charges, and gives any maximum of the density on a bond between two like atoms of a non-metal or metalloid to those atoms.", "Electrons between the atoms, as in an electride, count as an atom's unless the density has a maximum there.", "The values leave out spin–orbit coupling.", "The remaining notes are on the crystal's structure and ground state.", "Without a U, r²SCAN+rVV10 can turn an insulating oxide or halide with moments into a metal.", "r²SCAN+rVV10 can give a metal moments that are too large, or that the real one lacks, and can choose the wrong order."], "values": {"mean_charges_e": {"Ba": 1.2, "Au": -2.18, "I": -1.01, "Br": -1.0}, "mean_basin_volumes_Å3": {"Ba": 31.5, "Au": 52.6, "I": 51.4, "Br": 39.4}}, "structure": {"cell": {"a": 8.264, "b": 14.233, "c": 8.516, "beta": 108.71}, "sites": [["Ba", "4i", 0.2461, 0, 0.7682], ["Ba", "8j", 0.2358, 0.1615, 0.2246], ["Au", "2a", 0, 0, 0], ["I", "2d", 0, 0.5, 0.5], ["I", "4h", 0, 0.1736, 0.5], ["Br", "4g", 0, 0.3345, 0]], "relaxed_in": "r²SCAN+rVV10", "starting_structure": "a calculated one from the Alexandria database"}, "ground_state": {"method": "r²SCAN+rVV10", "program": "our DFT code", "energy_above_hull_meV_per_atom": 36, "magnetic_order": "antiferromagnetic"}, "run_times": {"this_property": ["Our DFT code, r²SCAN+rVV10 single point with Bader charges (24 atoms, 96 k-points, spin-polarised): 2.4 min on 16 vCPUs (Intel Xeon)."]}}